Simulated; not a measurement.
{"material": "amorphous Ba₀.₇Zr₀.₃O₁.₃ on GaN", "family": "amorphous insulators on GaN and silicon carbide", "design": {"channel": "GaN", "host": "Ba", "guest": "Zr", "share": 0.3, "nitrogen": 0}, "what": "one periodic stack of amorphous Ba₀.₇Zr₀.₃O₁.₃ and GaN(0001), with two interfaces", "formula": "Ba30Ga120Zr13H18N120O65", "method": "Quenched from the melt with the learned potential PET-MAD, and partly relaxed in r²SCAN with the channel's inner planes held. The barriers use this stack's line-up, HSE06 edges for the channel, and dielectric-dependent PBE0 edges for the vibrating glass. The channel is two mirrored halves, whose backs are capped with hydrogen and face each other across a gap.", "check_against_measurements": {"summary": "Barriers for holes were compared with 18 photoemission values from three groups, mostly of simple oxides on GaN. A change of insulator within one group's values was 0.63 eV off, against 1.03 eV for predicting no change, but among the metal oxides alone it was hardly better than predicting no change. Barriers for electrons failed the same check (1.6 eV off, no better than no change), and oxynitrides, the interface's own dipole and the other properties are unchecked.", "properties": {"barrier for holes": {"bar": "missed, with an error in a change of 0.63 eV, where 0.5 was allowed and predicting no change gives 1.03", "least_change_taken_as_resolved": "0.65 eV"}}, "failed": {"barrier for electrons": "an error in a change of 1.63 eV, against a bar of 0.50 and 1.60 for predicting no change"}}, "known_limit": "Against 12 measured cases on GaN and SiC, ten of this method's conduction edges were within about 0.8 eV, as often high as low. MgO's was about 3 eV too low, and that of an oxide of Al and Ti 1.5 eV too high. So a change in the barrier for electrons between insulators was no better than predicting none.", "caveats": ["By our own rule, a cell is partly crystallised if its cations' strongest Bragg peak is over half a perfect crystal's. Glassy ones have 0.15 to 0.4 of it, and some lie between.", "The hybrid's gaps of these glasses can miss those of real films by about 2 eV either way. Silica's is 9.9 eV against a measured 8.9 (Afanas'ev and Stesmans, 2000), and MgO's barriers on GaN are 2.3 eV for holes and 0.1 for electrons, against a measured 1.2 and 2.8 (Supardan and colleagues, 2019)."], "quench_ps": 13.8, "partly_crystallised": false, "strongest_bragg_peak_of_the_cations": 0.236, "barriers_ev": {"electrons": 1.647, "holes": 0.083}, "r2scan_gap_at_one_k_point_ev": 1.486, "largest_force_left_ev_angstrom": 0.543, "structure_from_learned_potential": {"lattice_angstrom": [[9.567, 5.524, 0.0], [-9.567, 5.524, 0.0], [0.0, 0.0, 51.893]], "sites_fractional": [["Ga", 0.9944, 0.4971, 0.5442], ["Ga", 0.1676, 0.8361, 0.542], ["Ga", 0.9953, 0.9896, 0.5437], ["Ga", 0.1782, 0.3299, 0.5441], ["Ga", 0.3293, 0.6638, 0.5416], ["Ga", 0.3533, 0.1692, 0.5408], ["Ga", 0.4979, 0.5041, 0.5312], ["Ga", 0.6694, 0.8424, 0.5414], ["Ga", 0.5028, 0.0031, 0.5324], ["Ga", 0.6477, 0.3213, 0.54], ["Ga", 0.8171, 0.6503, 0.5421], ["Ga", 0.8438, 0.1668, 0.5434], ["N", 0.1625, 0.6654, 0.5298], ["N", 0.334, 0.9988, 0.5266], ["N", 0.1725, 0.1578, 0.5312], ["N", 0.3291, 0.4999, 0.5273], ["N", 0.498, 0.8321, 0.5281], ["N", 0.4982, 0.3392, 0.5251], ["N", 0.6651, 0.6732, 0.5277], ["N", 0.8379, 0.0016, 0.5285], ["N", 0.6747, 0.168, 0.5284], ["N", 0.8234, 0.4869, 0.5293], ["N", 0.9911, 0.8213, 0.5301], ["N", 0.0092, 0.3349, 0.5309], ["Ga", 0.1651, 0.6663, 0.4918], ["Ga", 0.3307, 0.9992, 0.4893], ["Ga", 0.1666, 0.1652, 0.4922], ["Ga", 0.3292, 0.4993, 0.4896], ["Ga", 0.4996, 0.8306, 0.49], ["Ga", 0.4998, 0.332, 0.4883], ["Ga", 0.6699, 0.6703, 0.4897], ["Ga", 0.8349, 0.0012, 0.4912], ["Ga", 0.6711, 0.1693, 0.4899], ["Ga", 0.8334, 0.4989, 0.4914], ["Ga", 0.9988, 0.8322, 0.4919], ["Ga", 0.0017, 0.3342, 0.4924], ["N", 0.0, 0.5, 0.4783], ["N", 0.1667, 0.8333, 0.4783], ["N", 0.0, 0.0, 0.4783], ["N", 0.1667, 0.3333, 0.4783], ["N", 0.3333, 0.6667, 0.4783], ["N", 0.3333, 0.1667, 0.4783], ["N", 0.5, 0.5, 0.4783], ["N", 0.6667, 0.8333, 0.4783], ["N", 0.5, 0.0, 0.4783], ["N", 0.6667, 0.3333, 0.4783], ["N", 0.8333, 0.6667, 0.4783], ["N", 0.8333, 0.1667, 0.4783], ["Ga", 0.0, 0.5, 0.4406], ["Ga", 0.1667, 0.8333, 0.4406], ["Ga", 0.0, 0.0, 0.4406], ["Ga", 0.1667, 0.3333, 0.4406], ["Ga", 0.3333, 0.6667, 0.4406], ["Ga", 0.3333, 0.1667, 0.4406], ["Ga", 0.5, 0.5, 0.4406], ["Ga", 0.6667, 0.8333, 0.4406], ["Ga", 0.5, 0.0, 0.4406], ["Ga", 0.6667, 0.3333, 0.4406], ["Ga", 0.8333, 0.6667, 0.4406], ["Ga", 0.8333, 0.1667, 0.4406], ["N", 0.1667, 0.6667, 0.4282], ["N", 0.3333, 1.0, 0.4282], ["N", 0.1667, 0.1667, 0.4282], ["N", 0.3333, 0.5, 0.4282], ["N", 0.5, 0.8333, 0.4282], ["N", 0.5, 0.3333, 0.4282], ["N", 0.6667, 0.6667, 0.4282], ["N", 0.8333, 1.0, 0.4282], ["N", 0.6667, 0.1667, 0.4282], ["N", 0.8333, 0.5, 0.4282], ["N", 0.0, 0.8333, 0.4282], ["N", 1.0, 0.3333, 0.4282], ["Ga", 0.1667, 0.6667, 0.3905], ["Ga", 0.3333, 1.0, 0.3905], ["Ga", 0.1667, 0.1667, 0.3905], ["Ga", 0.3333, 0.5, 0.3905], ["Ga", 0.5, 0.8333, 0.3905], ["Ga", 0.5, 0.3333, 0.3905], ["Ga", 0.6667, 0.6667, 0.3905], ["Ga", 0.8333, 1.0, 0.3905], ["Ga", 0.6667, 0.1667, 0.3905], ["Ga", 0.8333, 0.5, 0.3905], ["Ga", 0.0, 0.8333, 0.3905], ["Ga", 1.0, 0.3333, 0.3905], ["N", 0.0, 0.5, 0.3782], ["N", 0.1667, 0.8333, 0.3782], ["N", 0.0, 0.0, 0.3782], ["N", 0.1667, 0.3333, 0.3782], ["N", 0.3333, 0.6667, 0.3782], ["N", 0.3333, 0.1667, 0.3782], ["N", 0.5, 0.5, 0.3782], ["N", 0.6667, 0.8333, 0.3782], ["N", 0.5, 0.0, 0.3782], ["N", 0.6667, 0.3333, 0.3782], ["N", 0.8333, 0.6667, 0.3782], ["N", 0.8333, 0.1667, 0.3782], ["Ga", 0.0, 0.5, 0.3405], ["Ga", 0.1667, 0.8333, 0.3405], ["Ga", 0.0, 0.0, 0.3405], ["Ga", 0.1667, 0.3333, 0.3405], ["Ga", 0.3333, 0.6667, 0.3405], ["Ga", 0.3333, 0.1667, 0.3405], ["Ga", 0.5, 0.5, 0.3405], ["Ga", 0.6667, 0.8333, 0.3405], ["Ga", 0.5, 0.0, 0.3405], ["Ga", 0.6667, 0.3333, 0.3405], ["Ga", 0.8333, 0.6667, 0.3405], ["Ga", 0.8333, 0.1667, 0.3405], ["N", 0.1667, 0.6667, 0.3282], ["N", 0.3333, 1.0, 0.3282], ["N", 0.1667, 0.1667, 0.3282], ["N", 0.3333, 0.5, 0.3282], ["N", 0.5, 0.8333, 0.3282], ["N", 0.5, 0.3333, 0.3282], ["N", 0.6667, 0.6667, 0.3282], ["N", 0.8333, 1.0, 0.3282], ["N", 0.6667, 0.1667, 0.3282], ["N", 0.8333, 0.5, 0.3282], ["N", 0.0, 0.8333, 0.3282], ["N", 1.0, 0.3333, 0.3282], ["H", 0.3333, 1.0, 0.3085], ["H", 0.1667, 0.1667, 0.3085], ["H", 0.3333, 0.5, 0.3085], ["H", 0.5, 0.8333, 0.3085], ["H", 0.6667, 0.6667, 0.3085], ["H", 0.6667, 0.1667, 0.3085], ["H", 0.8333, 0.5, 0.3085], ["H", 0.0, 0.8333, 0.3085], ["H", 1.0, 0.3333, 0.3085], ["Ga", 0.0057, 0.5212, 0.0006], ["Ga", 0.1519, 0.8108, 0.9995], ["Ga", 0.0003, 0.9995, 0.9975], ["Ga", 0.1667, 0.339, 0.9966], ["Ga", 0.3421, 0.6747, 0.9977], ["Ga", 0.3251, 0.1609, 0.9985], ["Ga", 0.4981, 0.4937, 0.0075], ["Ga", 0.6658, 0.8269, 0.9966], ["Ga", 0.4992, 0.0079, 0.9976], ["Ga", 0.6606, 0.3377, 0.9975], ["Ga", 0.8337, 0.6646, 0.0088], ["Ga", 0.8314, 0.1693, 0.006], ["N", 0.1786, 0.666, 0.0146], ["N", 0.3216, 0.9897, 0.0103], ["N", 0.1619, 0.1698, 0.0112], ["N", 0.3347, 0.5027, 0.0116], ["N", 0.5083, 0.8425, 0.0107], ["N", 0.4936, 0.3249, 0.0136], ["N", 0.665, 0.664, 0.0138], ["N", 0.8317, 0.999, 0.0108], ["N", 0.6664, 0.1746, 0.0123], ["N", 0.8294, 0.4953, 0.0134], ["N", 0.9992, 0.8342, 0.0134], ["N", 0.9994, 0.3424, 0.0105], ["Ga", 0.1691, 0.6675, 0.0509], ["Ga", 0.3319, 0.9983, 0.0488], ["Ga", 0.1666, 0.1676, 0.0489], ["Ga", 0.3307, 0.5008, 0.05], ["Ga", 0.5009, 0.8349, 0.0486], ["Ga", 0.4991, 0.3299, 0.0509], ["Ga", 0.6659, 0.6681, 0.0519], ["Ga", 0.8332, 0.9978, 0.0497], ["Ga", 0.6646, 0.1671, 0.0502], ["Ga", 0.8325, 0.4962, 0.0511], ["Ga", 0.0034, 0.8367, 0.051], ["Ga", 0.0022, 0.3362, 0.0498], ["N", 0.0, 0.5, 0.0624], ["N", 0.1667, 0.8333, 0.0624], ["N", 0.0, 0.0, 0.0624], ["N", 0.1667, 0.3333, 0.0624], ["N", 0.3333, 0.6667, 0.0624], ["N", 0.3333, 0.1667, 0.0624], ["N", 0.5, 0.5, 0.0624], ["N", 0.6667, 0.8333, 0.0624], ["N", 0.5, 0.0, 0.0624], ["N", 0.6667, 0.3333, 0.0624], ["N", 0.8333, 0.6667, 0.0624], ["N", 0.8333, 0.1667, 0.0624], ["Ga", 0.0, 0.5, 0.1001], ["Ga", 0.1667, 0.8333, 0.1001], ["Ga", 0.0, 0.0, 0.1001], ["Ga", 0.1667, 0.3333, 0.1001], ["Ga", 0.3333, 0.6667, 0.1001], ["Ga", 0.3333, 0.1667, 0.1001], ["Ga", 0.5, 0.5, 0.1001], ["Ga", 0.6667, 0.8333, 0.1001], ["Ga", 0.5, 0.0, 0.1001], ["Ga", 0.6667, 0.3333, 0.1001], ["Ga", 0.8333, 0.6667, 0.1001], ["Ga", 0.8333, 0.1667, 0.1001], ["N", 0.1667, 0.6667, 0.1124], ["N", 0.3333, 1.0, 0.1124], ["N", 0.1667, 0.1667, 0.1124], ["N", 0.3333, 0.5, 0.1124], ["N", 0.5, 0.8333, 0.1124], ["N", 0.5, 0.3333, 0.1124], ["N", 0.6667, 0.6667, 0.1124], ["N", 0.8333, 1.0, 0.1124], ["N", 0.6667, 0.1667, 0.1124], ["N", 0.8333, 0.5, 0.1124], ["N", 0.0, 0.8333, 0.1124], ["N", 1.0, 0.3333, 0.1124], ["Ga", 0.1667, 0.6667, 0.1501], ["Ga", 0.3333, 1.0, 0.1501], ["Ga", 0.1667, 0.1667, 0.1501], ["Ga", 0.3333, 0.5, 0.1501], ["Ga", 0.5, 0.8333, 0.1501], ["Ga", 0.5, 0.3333, 0.1501], ["Ga", 0.6667, 0.6667, 0.1501], ["Ga", 0.8333, 1.0, 0.1501], ["Ga", 0.6667, 0.1667, 0.1501], ["Ga", 0.8333, 0.5, 0.1501], ["Ga", 0.0, 0.8333, 0.1501], ["Ga", 1.0, 0.3333, 0.1501], ["N", 0.0, 0.5, 0.1625], ["N", 0.1667, 0.8333, 0.1625], ["N", 0.0, 0.0, 0.1625], ["N", 0.1667, 0.3333, 0.1625], ["N", 0.3333, 0.6667, 0.1625], ["N", 0.3333, 0.1667, 0.1625], ["N", 0.5, 0.5, 0.1625], ["N", 0.6667, 0.8333, 0.1625], ["N", 0.5, 0.0, 0.1625], ["N", 0.6667, 0.3333, 0.1625], ["N", 0.8333, 0.6667, 0.1625], ["N", 0.8333, 0.1667, 0.1625], ["Ga", 0.0, 0.5, 0.2002], ["Ga", 0.1667, 0.8333, 0.2002], ["Ga", 0.0, 0.0, 0.2002], ["Ga", 0.1667, 0.3333, 0.2002], ["Ga", 0.3333, 0.6667, 0.2002], ["Ga", 0.3333, 0.1667, 0.2002], ["Ga", 0.5, 0.5, 0.2002], ["Ga", 0.6667, 0.8333, 0.2002], ["Ga", 0.5, 0.0, 0.2002], ["Ga", 0.6667, 0.3333, 0.2002], ["Ga", 0.8333, 0.6667, 0.2002], ["Ga", 0.8333, 0.1667, 0.2002], ["N", 0.1667, 0.6667, 0.2125], ["N", 0.3333, 1.0, 0.2125], ["N", 0.1667, 0.1667, 0.2125], ["N", 0.3333, 0.5, 0.2125], ["N", 0.5, 0.8333, 0.2125], ["N", 0.5, 0.3333, 0.2125], ["N", 0.6667, 0.6667, 0.2125], ["N", 0.8333, 1.0, 0.2125], ["N", 0.6667, 0.1667, 0.2125], ["N", 0.8333, 0.5, 0.2125], ["N", 0.0, 0.8333, 0.2125], ["N", 1.0, 0.3333, 0.2125], ["H", 0.3333, 1.0, 0.2322], ["H", 0.1667, 0.1667, 0.2322], ["H", 0.3333, 0.5, 0.2322], ["H", 0.5, 0.8333, 0.2322], ["H", 0.6667, 0.6667, 0.2322], ["H", 0.6667, 0.1667, 0.2322], ["H", 0.8333, 0.5, 0.2322], ["H", 0.0, 0.8333, 0.2322], ["H", 1.0, 0.3333, 0.2322], ["O", 0.3495, 0.6904, 0.9632], ["Zr", 0.8206, 0.9927, 0.6048], ["O", 0.0003, 0.9681, 0.9637], ["O", 0.1549, 0.4538, 0.7974], ["O", 0.2181, 0.6141, 0.853], ["O", 0.1026, 0.9753, 0.8722], ["Zr", 0.5043, 0.9112, 0.8347], ["Ba", 0.6581, 0.8548, 0.7793], ["Ba", 0.3781, 0.7732, 0.7295], ["O", 0.2404, 0.342, 0.5774], ["Ba", 0.8676, 0.7229, 0.9446], ["Zr", 0.2245, 0.648, 0.8112], ["Ba", 0.9775, 0.1799, 0.8037], ["O", 0.0303, 0.1946, 0.8511], ["O", 0.8186, 0.649, 0.6978], ["O", 0.6888, 0.6266, 0.9084], ["O", 0.166, 0.1107, 0.7884], ["O", 0.6606, 0.8526, 0.5764], ["O", 0.7105, 0.3208, 0.6483], ["O", 0.8288, 0.2614, 0.7222], ["O", 0.2967, 0.7193, 0.6309], ["Ba", 0.5181, 0.1386, 0.682], ["O", 0.4397, 0.7192, 0.8126], ["Ba", 0.9842, 0.9425, 0.6673], ["O", 0.4804, 0.0725, 0.913], ["O", 0.783, 0.1369, 0.8942], ["O", 0.9889, 0.1077, 0.6288], ["Zr", 0.5068, 0.226, 0.9391], ["Ba", 0.0514, 0.9973, 0.7454], ["Zr", 0.6229, 0.6718, 0.8351], ["Ba", 0.7184, 0.2702, 0.6015], ["O", 0.9512, 0.0812, 0.7038], ["Zr", 0.674, 0.2752, 0.7449], ["O", 0.1645, 0.364, 0.9622], ["O", 0.6718, 0.0218, 0.6222], ["O", 0.3821, 0.8565, 0.6809], ["O", 0.3396, 0.1846, 0.9642], ["Ba", 0.9969, 0.3796, 0.8692], ["Zr", 0.3621, 0.6074, 0.8743], ["Ba", 0.3837, 0.0328, 0.7844], ["Ba", 0.2734, 0.2438, 0.8672], ["O", 0.2709, 0.9823, 0.6385], ["O", 0.6017, 0.3397, 0.717], ["O", 0.7437, 0.3599, 0.8625], ["O", 0.4468, 0.508, 0.8529], ["O", 0.5055, 0.0518, 0.8603], ["O", 0.6123, 0.0305, 0.8067], ["Zr", 0.0054, 0.638, 0.7707], ["Zr", 0.224, 0.8072, 0.6563], ["O", 0.9331, 0.7653, 0.7691], ["O", 0.6129, 0.5865, 0.8011], ["Ba", 0.1436, 0.5576, 0.9349], ["O", 0.645, 0.3903, 0.965], ["O", 0.8415, 0.1575, 0.5786], ["O", 0.2317, 0.4303, 0.8947], ["Ba", 0.4658, 0.532, 0.9362], ["Zr", 0.7675, 0.5301, 0.8874], ["Ba", 0.6287, 0.5805, 0.7341], ["Ba", 0.2477, 0.8693, 0.8815], ["O", 0.7469, 0.5946, 0.5749], ["O", 0.9775, 0.5039, 0.5794], ["O", 0.2267, 0.7455, 0.7765], ["O", 0.6725, 0.348, 0.9115], ["Zr", 0.7703, 0.0475, 0.7217], ["O", 0.8476, 0.4367, 0.7663], ["Zr", 0.0034, 0.6541, 0.6992], ["Ba", 0.0159, 0.8555, 0.8237], ["O", 0.5307, 0.0736, 0.9648], ["O", 0.6905, 0.0518, 0.6851], ["O", 0.5563, 0.7926, 0.8605], ["O", 0.5027, 0.2073, 0.5665], ["O", 0.0352, 0.6596, 0.9741], ["Ba", 0.1453, 0.1695, 0.9345], ["O", 0.7826, 0.8721, 0.8245], ["O", 0.3475, 0.6593, 0.5763], ["O", 0.9581, 0.6146, 0.9007], ["Ba", 0.4226, 0.8971, 0.5963], ["O", 0.7576, 0.8006, 0.6264], ["Ba", 0.3628, 0.4131, 0.7856], ["O", 0.0131, 0.6184, 0.8105], ["Ba", 0.7361, 0.5477, 0.6552], ["O", 0.6451, 0.8337, 0.7259], ["O", 0.9709, 0.9713, 0.579], ["Ba", 0.976, 0.7336, 0.5999], ["O", 0.5728, 0.059, 0.7424], ["Ba", 0.5573, 0.6211, 0.5946], ["Ba", 0.8582, 0.9675, 0.8725], ["O", 0.3662, 0.7152, 0.906], ["O", 0.3941, 0.2849, 0.9174], ["Ba", 0.5547, 0.9024, 0.935], ["O", 0.8727, 0.0662, 0.7574], ["O", 0.5523, 0.2849, 0.7743], ["O", 0.0725, 0.6342, 0.7338], ["O", 0.3716, 0.5327, 0.7432], ["Ba", 0.0813, 0.403, 0.7349], ["Ba", 0.5783, 0.8402, 0.6605], ["Ba", 0.2042, 0.121, 0.6018], ["O", 0.9998, 0.6962, 0.6513], ["Ba", 0.7245, 0.4247, 0.8127], ["O", 0.2014, 0.891, 0.5757], ["Ba", 0.1558, 0.4814, 0.6046], ["Ba", 0.8982, 0.2652, 0.6676], ["O", 0.6653, 0.7719, 0.9637], ["Zr", 0.6403, 0.1853, 0.8866], ["O", 0.765, 0.6318, 0.8522], ["O", 0.056, 0.5204, 0.6851], ["O", 0.1371, 0.8539, 0.6929], ["O", 0.3054, 0.8656, 0.8269]]}, "structure_after_r2scan": {"lattice_angstrom": [[9.567, 5.524, 0.0], [-9.567, 5.524, 0.0], [0.0, 0.0, 51.893]], "sites_fractional": [["Ga", 0.9938, 0.4959, 0.5435], ["Ga", 0.1659, 0.8352, 0.5418], ["Ga", 0.9931, 0.9883, 0.5438], ["Ga", 0.1793, 0.3281, 0.5446], ["Ga", 0.3295, 0.665, 0.5424], ["Ga", 0.3498, 0.165, 0.5408], ["Ga", 0.5019, 0.5039, 0.5337], ["Ga", 0.6676, 0.842, 0.5412], ["Ga", 0.5027, 0.0097, 0.5356], ["Ga", 0.6498, 0.3215, 0.5404], ["Ga", 0.8095, 0.6455, 0.5408], ["Ga", 0.844, 0.1665, 0.5434], ["N", 0.1624, 0.6648, 0.5296], ["N", 0.3315, 0.9965, 0.5263], ["N", 0.1708, 0.1561, 0.531], ["N", 0.3322, 0.4999, 0.5282], ["N", 0.4967, 0.8363, 0.5289], ["N", 0.4976, 0.3371, 0.526], ["N", 0.6631, 0.6746, 0.5266], ["N", 0.8373, 0.0012, 0.5284], ["N", 0.6771, 0.1691, 0.5281], ["N", 0.8236, 0.4865, 0.5286], ["N", 0.9877, 0.8186, 0.5301], ["N", 0.0105, 0.3344, 0.5308], ["Ga", 0.1654, 0.6663, 0.492], ["Ga", 0.3316, 0.999, 0.4895], ["Ga", 0.1665, 0.1648, 0.4924], ["Ga", 0.3303, 0.4995, 0.4906], ["Ga", 0.4993, 0.8323, 0.4909], ["Ga", 0.4997, 0.3325, 0.4891], ["Ga", 0.6685, 0.6698, 0.4896], ["Ga", 0.8347, 0.0011, 0.4913], ["Ga", 0.6704, 0.1682, 0.4904], ["Ga", 0.8332, 0.4985, 0.4913], ["Ga", 0.9982, 0.8317, 0.4921], ["Ga", 0.002, 0.3339, 0.4926], ["N", 0.0, 0.5, 0.4783], ["N", 0.1667, 0.8333, 0.4783], ["N", 0.0, 0.0, 0.4783], ["N", 0.1667, 0.3333, 0.4783], ["N", 0.3333, 0.6667, 0.4783], ["N", 0.3333, 0.1667, 0.4783], ["N", 0.5, 0.5, 0.4783], ["N", 0.6667, 0.8333, 0.4783], ["N", 0.5, 0.0, 0.4783], ["N", 0.6667, 0.3333, 0.4783], ["N", 0.8333, 0.6667, 0.4783], ["N", 0.8333, 0.1667, 0.4783], ["Ga", 0.0, 0.5, 0.4406], ["Ga", 0.1667, 0.8333, 0.4406], ["Ga", 0.0, 0.0, 0.4406], ["Ga", 0.1667, 0.3333, 0.4406], ["Ga", 0.3333, 0.6667, 0.4406], ["Ga", 0.3333, 0.1667, 0.4406], ["Ga", 0.5, 0.5, 0.4406], ["Ga", 0.6667, 0.8333, 0.4406], ["Ga", 0.5, 0.0, 0.4406], ["Ga", 0.6667, 0.3333, 0.4406], ["Ga", 0.8333, 0.6667, 0.4406], ["Ga", 0.8333, 0.1667, 0.4406], ["N", 0.1667, 0.6667, 0.4282], ["N", 0.3333, 1.0, 0.4282], ["N", 0.1667, 0.1667, 0.4282], ["N", 0.3333, 0.5, 0.4282], ["N", 0.5, 0.8333, 0.4282], ["N", 0.5, 0.3333, 0.4282], ["N", 0.6667, 0.6667, 0.4282], ["N", 0.8333, 1.0, 0.4282], ["N", 0.6667, 0.1667, 0.4282], ["N", 0.8333, 0.5, 0.4282], ["N", 0.0, 0.8333, 0.4282], ["N", 1.0, 0.3333, 0.4282], ["Ga", 0.1667, 0.6667, 0.3905], ["Ga", 0.3333, 1.0, 0.3905], ["Ga", 0.1667, 0.1667, 0.3905], ["Ga", 0.3333, 0.5, 0.3905], ["Ga", 0.5, 0.8333, 0.3905], ["Ga", 0.5, 0.3333, 0.3905], ["Ga", 0.6667, 0.6667, 0.3905], ["Ga", 0.8333, 1.0, 0.3905], ["Ga", 0.6667, 0.1667, 0.3905], ["Ga", 0.8333, 0.5, 0.3905], ["Ga", 0.0, 0.8333, 0.3905], ["Ga", 1.0, 0.3333, 0.3905], ["N", 0.0, 0.5, 0.3782], ["N", 0.1667, 0.8333, 0.3782], ["N", 0.0, 0.0, 0.3782], ["N", 0.1667, 0.3333, 0.3782], ["N", 0.3333, 0.6667, 0.3782], ["N", 0.3333, 0.1667, 0.3782], ["N", 0.5, 0.5, 0.3782], ["N", 0.6667, 0.8333, 0.3782], ["N", 0.5, 0.0, 0.3782], ["N", 0.6667, 0.3333, 0.3782], ["N", 0.8333, 0.6667, 0.3782], ["N", 0.8333, 0.1667, 0.3782], ["Ga", 0.0, 0.5, 0.3405], ["Ga", 0.1667, 0.8333, 0.3405], ["Ga", 0.0, 0.0, 0.3405], ["Ga", 0.1667, 0.3333, 0.3405], ["Ga", 0.3333, 0.6667, 0.3405], ["Ga", 0.3333, 0.1667, 0.3405], ["Ga", 0.5, 0.5, 0.3405], ["Ga", 0.6667, 0.8333, 0.3405], ["Ga", 0.5, 0.0, 0.3405], ["Ga", 0.6667, 0.3333, 0.3405], ["Ga", 0.8333, 0.6667, 0.3405], ["Ga", 0.8333, 0.1667, 0.3405], ["N", 0.1667, 0.6667, 0.3282], ["N", 0.3333, 1.0, 0.3282], ["N", 0.1667, 0.1667, 0.3282], ["N", 0.3333, 0.5, 0.3282], ["N", 0.5, 0.8333, 0.3282], ["N", 0.5, 0.3333, 0.3282], ["N", 0.6667, 0.6667, 0.3282], ["N", 0.8333, 1.0, 0.3282], ["N", 0.6667, 0.1667, 0.3282], ["N", 0.8333, 0.5, 0.3282], ["N", 0.0, 0.8333, 0.3282], ["N", 1.0, 0.3333, 0.3282], ["H", 0.3333, 1.0, 0.3085], ["H", 0.1667, 0.1667, 0.3085], ["H", 0.3333, 0.5, 0.3085], ["H", 0.5, 0.8333, 0.3085], ["H", 0.6667, 0.6667, 0.3085], ["H", 0.6667, 0.1667, 0.3085], ["H", 0.8333, 0.5, 0.3085], ["H", 0.0, 0.8333, 0.3085], ["H", 1.0, 0.3333, 0.3085], ["Ga", 0.0071, 0.5213, 0.0005], ["Ga", 0.1537, 0.812, 0.9995], ["Ga", 0.0017, 0.0006, 0.9973], ["Ga", 0.168, 0.34, 0.9966], ["Ga", 0.343, 0.6763, 0.9977], ["Ga", 0.3264, 0.1618, 0.9984], ["Ga", 0.5012, 0.4944, 0.0061], ["Ga", 0.6661, 0.8281, 0.9966], ["Ga", 0.5009, 0.0091, 0.9975], ["Ga", 0.6611, 0.3377, 0.9977], ["Ga", 0.8355, 0.6648, 0.0075], ["Ga", 0.8323, 0.1702, 0.0059], ["N", 0.179, 0.6667, 0.0147], ["N", 0.3233, 0.9907, 0.0104], ["N", 0.1631, 0.1706, 0.0112], ["N", 0.3375, 0.504, 0.0114], ["N", 0.5093, 0.8439, 0.011], ["N", 0.4941, 0.3254, 0.0137], ["N", 0.6672, 0.6648, 0.0136], ["N", 0.8329, 0.0003, 0.0109], ["N", 0.6678, 0.1756, 0.0125], ["N", 0.8308, 0.4959, 0.0134], ["N", 0.0004, 0.8349, 0.0132], ["N", 0.0005, 0.3429, 0.0107], ["Ga", 0.1693, 0.6676, 0.0508], ["Ga", 0.3319, 0.9982, 0.0486], ["Ga", 0.1666, 0.1677, 0.0487], ["Ga", 0.3317, 0.501, 0.0496], ["Ga", 0.501, 0.8353, 0.0485], ["Ga", 0.4989, 0.3304, 0.0507], ["Ga", 0.6661, 0.6679, 0.0514], ["Ga", 0.8333, 0.9979, 0.0494], ["Ga", 0.6647, 0.1673, 0.0501], ["Ga", 0.8326, 0.4967, 0.0508], ["Ga", 0.003, 0.8363, 0.0507], ["Ga", 0.0024, 0.3365, 0.0496], ["N", 0.0, 0.5, 0.0624], ["N", 0.1667, 0.8333, 0.0624], ["N", 0.0, 0.0, 0.0624], ["N", 0.1667, 0.3333, 0.0624], ["N", 0.3333, 0.6667, 0.0624], ["N", 0.3333, 0.1667, 0.0624], ["N", 0.5, 0.5, 0.0624], ["N", 0.6667, 0.8333, 0.0624], ["N", 0.5, 0.0, 0.0624], ["N", 0.6667, 0.3333, 0.0624], ["N", 0.8333, 0.6667, 0.0624], ["N", 0.8333, 0.1667, 0.0624], ["Ga", 0.0, 0.5, 0.1001], ["Ga", 0.1667, 0.8333, 0.1001], ["Ga", 0.0, 0.0, 0.1001], ["Ga", 0.1667, 0.3333, 0.1001], ["Ga", 0.3333, 0.6667, 0.1001], ["Ga", 0.3333, 0.1667, 0.1001], ["Ga", 0.5, 0.5, 0.1001], ["Ga", 0.6667, 0.8333, 0.1001], ["Ga", 0.5, 0.0, 0.1001], ["Ga", 0.6667, 0.3333, 0.1001], ["Ga", 0.8333, 0.6667, 0.1001], ["Ga", 0.8333, 0.1667, 0.1001], ["N", 0.1667, 0.6667, 0.1124], ["N", 0.3333, 1.0, 0.1124], ["N", 0.1667, 0.1667, 0.1124], ["N", 0.3333, 0.5, 0.1124], ["N", 0.5, 0.8333, 0.1124], ["N", 0.5, 0.3333, 0.1124], ["N", 0.6667, 0.6667, 0.1124], ["N", 0.8333, 1.0, 0.1124], ["N", 0.6667, 0.1667, 0.1124], ["N", 0.8333, 0.5, 0.1124], ["N", 0.0, 0.8333, 0.1124], ["N", 1.0, 0.3333, 0.1124], ["Ga", 0.1667, 0.6667, 0.1501], ["Ga", 0.3333, 1.0, 0.1501], ["Ga", 0.1667, 0.1667, 0.1501], ["Ga", 0.3333, 0.5, 0.1501], ["Ga", 0.5, 0.8333, 0.1501], ["Ga", 0.5, 0.3333, 0.1501], ["Ga", 0.6667, 0.6667, 0.1501], ["Ga", 0.8333, 1.0, 0.1501], ["Ga", 0.6667, 0.1667, 0.1501], ["Ga", 0.8333, 0.5, 0.1501], ["Ga", 0.0, 0.8333, 0.1501], ["Ga", 1.0, 0.3333, 0.1501], ["N", 0.0, 0.5, 0.1625], ["N", 0.1667, 0.8333, 0.1625], ["N", 0.0, 0.0, 0.1625], ["N", 0.1667, 0.3333, 0.1625], ["N", 0.3333, 0.6667, 0.1625], ["N", 0.3333, 0.1667, 0.1625], ["N", 0.5, 0.5, 0.1625], ["N", 0.6667, 0.8333, 0.1625], ["N", 0.5, 0.0, 0.1625], ["N", 0.6667, 0.3333, 0.1625], ["N", 0.8333, 0.6667, 0.1625], ["N", 0.8333, 0.1667, 0.1625], ["Ga", 0.0, 0.5, 0.2002], ["Ga", 0.1667, 0.8333, 0.2002], ["Ga", 0.0, 0.0, 0.2002], ["Ga", 0.1667, 0.3333, 0.2002], ["Ga", 0.3333, 0.6667, 0.2002], ["Ga", 0.3333, 0.1667, 0.2002], ["Ga", 0.5, 0.5, 0.2002], ["Ga", 0.6667, 0.8333, 0.2002], ["Ga", 0.5, 0.0, 0.2002], ["Ga", 0.6667, 0.3333, 0.2002], ["Ga", 0.8333, 0.6667, 0.2002], ["Ga", 0.8333, 0.1667, 0.2002], ["N", 0.1667, 0.6667, 0.2125], ["N", 0.3333, 1.0, 0.2125], ["N", 0.1667, 0.1667, 0.2125], ["N", 0.3333, 0.5, 0.2125], ["N", 0.5, 0.8333, 0.2125], ["N", 0.5, 0.3333, 0.2125], ["N", 0.6667, 0.6667, 0.2125], ["N", 0.8333, 1.0, 0.2125], ["N", 0.6667, 0.1667, 0.2125], ["N", 0.8333, 0.5, 0.2125], ["N", 0.0, 0.8333, 0.2125], ["N", 1.0, 0.3333, 0.2125], ["H", 0.3333, 1.0, 0.2322], ["H", 0.1667, 0.1667, 0.2322], ["H", 0.3333, 0.5, 0.2322], ["H", 0.5, 0.8333, 0.2322], ["H", 0.6667, 0.6667, 0.2322], ["H", 0.6667, 0.1667, 0.2322], ["H", 0.8333, 0.5, 0.2322], ["H", 0.0, 0.8333, 0.2322], ["H", 1.0, 0.3333, 0.2322], ["O", 0.3506, 0.6993, 0.9636], ["Zr", 0.812, 0.986, 0.6046], ["O", 0.0014, 0.9714, 0.9635], ["O", 0.159, 0.4644, 0.7976], ["O", 0.2258, 0.621, 0.8537], ["O", 0.1123, 0.9822, 0.8727], ["Zr", 0.5146, 0.9205, 0.8358], ["Ba", 0.6627, 0.8668, 0.7795], ["Ba", 0.3842, 0.7606, 0.7309], ["O", 0.2372, 0.3324, 0.5779], ["Ba", 0.868, 0.7225, 0.9445], ["Zr", 0.2367, 0.6592, 0.8122], ["Ba", 0.9737, 0.1769, 0.8065], ["O", 0.0347, 0.1998, 0.8535], ["O", 0.8294, 0.6764, 0.7003], ["O", 0.6949, 0.6363, 0.9084], ["O", 0.1667, 0.1067, 0.7922], ["O", 0.6589, 0.8459, 0.5759], ["O", 0.7304, 0.3263, 0.6485], ["O", 0.8445, 0.2734, 0.7225], ["O", 0.275, 0.7015, 0.6338], ["Ba", 0.5125, 0.1279, 0.6809], ["O", 0.4512, 0.7282, 0.8141], ["Ba", 0.9607, 0.9436, 0.6688], ["O", 0.4838, 0.0796, 0.9136], ["O", 0.7848, 0.1398, 0.8961], ["O", 0.9813, 0.1008, 0.6284], ["Zr", 0.5082, 0.2322, 0.9392], ["Ba", 0.0642, 0.0164, 0.7449], ["Zr", 0.6346, 0.6831, 0.8353], ["Ba", 0.7127, 0.2574, 0.6024], ["O", 0.9652, 0.1016, 0.7071], ["Zr", 0.6884, 0.2823, 0.7452], ["O", 0.1626, 0.3662, 0.9625], ["O", 0.6612, 0.0144, 0.6209], ["O", 0.3687, 0.8415, 0.6846], ["O", 0.3382, 0.1833, 0.9642], ["Ba", 0.0059, 0.3875, 0.8703], ["Zr", 0.3725, 0.6163, 0.8743], ["Ba", 0.3986, 0.0429, 0.7841], ["Ba", 0.28, 0.2516, 0.8677], ["O", 0.3222, 0.9901, 0.6415], ["O", 0.6156, 0.3445, 0.7172], ["O", 0.7555, 0.3685, 0.8637], ["O", 0.4551, 0.5166, 0.8526], ["O", 0.5141, 0.0602, 0.8613], ["O", 0.6244, 0.0427, 0.8083], ["Zr", 0.0276, 0.6348, 0.7703], ["Zr", 0.2103, 0.7985, 0.6587], ["O", 0.9602, 0.7553, 0.7569], ["O", 0.6294, 0.6003, 0.8012], ["Ba", 0.15, 0.5675, 0.9344], ["O", 0.6446, 0.3977, 0.9658], ["O", 0.8432, 0.1563, 0.5783], ["O", 0.2443, 0.4408, 0.8953], ["Ba", 0.4677, 0.5395, 0.9344], ["Zr", 0.7745, 0.5383, 0.8875], ["Ba", 0.6373, 0.582, 0.736], ["Ba", 0.2594, 0.8785, 0.882], ["O", 0.7114, 0.5678, 0.5713], ["O", 0.9694, 0.4988, 0.5783], ["O", 0.2469, 0.7556, 0.7772], ["O", 0.6726, 0.356, 0.9121], ["Zr", 0.7757, 0.0534, 0.7227], ["O", 0.8648, 0.4354, 0.768], ["Zr", 0.0127, 0.6931, 0.7093], ["Ba", 0.0419, 0.8779, 0.8245], ["O", 0.5385, 0.0798, 0.9651], ["O", 0.7012, 0.0533, 0.6858], ["O", 0.5664, 0.8009, 0.8616], ["O", 0.5022, 0.1848, 0.5651], ["O", 0.0356, 0.6611, 0.9744], ["Ba", 0.1458, 0.1739, 0.9341], ["O", 0.7943, 0.8841, 0.8256], ["O", 0.3367, 0.6543, 0.577], ["O", 0.962, 0.6216, 0.9024], ["Ba", 0.402, 0.8921, 0.5998], ["O", 0.7427, 0.7972, 0.626], ["Ba", 0.3741, 0.4186, 0.7884], ["O", 0.0277, 0.6376, 0.8105], ["Ba", 0.7871, 0.5657, 0.6573], ["O", 0.6591, 0.8411, 0.7285], ["O", 0.9644, 0.9648, 0.5787], ["Ba", 0.9562, 0.7253, 0.5963], ["O", 0.5912, 0.0685, 0.7435], ["Ba", 0.5439, 0.6186, 0.5962], ["Ba", 0.8636, 0.9689, 0.8741], ["O", 0.3743, 0.7235, 0.9063], ["O", 0.3955, 0.291, 0.9179], ["Ba", 0.5629, 0.9109, 0.9344], ["O", 0.8828, 0.0818, 0.7593], ["O", 0.5673, 0.2974, 0.7746], ["O", 0.0967, 0.6115, 0.7347], ["O", 0.375, 0.5219, 0.7454], ["Ba", 0.0821, 0.3745, 0.7443], ["Ba", 0.567, 0.8409, 0.66], ["Ba", 0.189, 0.1026, 0.6045], ["O", 0.0224, 0.7744, 0.6421], ["Ba", 0.7412, 0.4361, 0.8127], ["O", 0.1951, 0.8914, 0.5754], ["Ba", 0.1412, 0.4689, 0.6041], ["Ba", 0.908, 0.2919, 0.6735], ["O", 0.6648, 0.7747, 0.9638], ["Zr", 0.6474, 0.1937, 0.8874], ["O", 0.7717, 0.6389, 0.8531], ["O", 0.0399, 0.5969, 0.6793], ["O", 0.135, 0.8829, 0.6973], ["O", 0.3164, 0.8754, 0.8278]]}, "definitions": "The barrier for holes is the channel's valence edge less the insulator's, and that for electrons is the insulator's conduction edge less the channel's. By our own rule, the glass's valence edge passes over one filled level for every 20 anions, which in oxides usually puts it 0.2 to 0.7 eV under the highest, and with nitrogen can put it further. Its conduction edge passes over up to as many empty levels that are spread over fewer than ten atoms.", "run_times": ["r²SCAN and HSE06 on the channel's crystal (4 atoms): 11 s on 16 vCPUs (Intel Xeon).", "melt, quench and vibrations of the glass with PET-MAD, 6 runs (92 atoms): 1,248 to 2,220 s each on 4 vCPUs (AMD EPYC, Intel Xeon).", "r²SCAN relaxation of the glass in the DFT code, 6 runs (92 atoms): 288 to 543 s each on 16 vCPUs (AMD EPYC, Intel Xeon).", "levels of the glass in the DFT code, once with HSE06 and twice with dielectric-dependent PBE0, 6 runs (92 atoms): 293 to 688 s each on 16 vCPUs (AMD EPYC, Intel Xeon).", "melt and quench of the insulator on the channel with PET-MAD, 10 runs (276 atoms): 887 to 1,829 s each on 16 vCPUs (AMD EPYC, Intel Xeon).", "r²SCAN relaxation of the stack in the DFT code, 10 runs (366 atoms): 358 to 1,946 s each on 16 vCPUs (AMD EPYC, Intel Xeon)."]}